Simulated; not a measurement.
{"formula": "BaCm(CO3)2F", "space_group": "R-3m", "property": "relaxed structure and formation energy", "method": {"name": "r²SCAN", "program": "dft", "known_error": "On compounds of Pa to Cm in our tests, with or without rVV10, it missed over 50 measured formation enthalpies by 0.07 to 0.08 eV per atom and 147 volumes by 2.2% on average."}, "notes": ["DFT took every step of the relaxation. No distortion of lower symmetry was looked for, except any that an order of spins or orbitals brings, so the crystal may be unstable against one.", "The values with spin–orbit coupling rest on a further run, with no atom moved and the spins started along c. All the others leave it out. With Pa to Cm we haven't tested the coupling's effect on the formation energy against measurement, and it can differ much between functionals and between programs.", "The hull is built from a list of measured and predicted phases of these elements, in the same method. Most of those were relaxed by a learned potential and then loosely by DFT, which in a few left the potential's cell as it was.", "In our tests the cohesive energies of Th to Cm missed by up to 1 eV per atom.", "The density takes Cm's mass number as 247.", "A label such as Ba1 counts that element's sites, in the structure's order.", "Our list of phases has no other structure of this formula, so none was compared.", "Nearly all the compounds of Cm from which the hull is built are copies of like elements' compounds, so a missing competing phase is likelier than usual.", "Curium has no stable isotope, so this crystal is radioactive.", "Its gap is called direct or indirect in the zone of the magnetic cell, which is twice as large as the crystal's primitive cell and folds its bands.", "The gap in r²SCAN is typically 20 to 30% too narrow, by our tests.", "With spin–orbit coupling a gap in r²SCAN is usually too narrow, so it needn't be nearer the real one than the gap without.", "r²SCAN can choose the wrong magnetic order, or give one to a crystal that really has none."], "caution": "Some of these results are doubtful; see the notes after them.", "values": {"formation_energy_eV_per_atom": -2.647, "energy_above_hull_meV_per_atom": 0, "cohesive_energy_eV_per_atom": 6.19, "band_gap_eV": 4.28, "gap_is_direct": true, "least_direct_gap_eV": 4.28, "density_g_per_cm3": 6.26, "volume_Å3_per_atom": 12.63, "magnetic_order": "antiferromagnetic", "kind_of_order_is_decided_in_this_method": true, "net_moment_μB_per_formula_unit": 0.0, "formation_energy_with_spin_orbit_eV_per_atom": -2.637, "band_gap_with_spin_orbit_eV": 3.72, "dimensions_of_bonding": 3, "is_polar": false, "nearest_neighbours_Å": {"C–O": 1.28, "Cm–F": 2.3, "Ba–O": 2.82}, "neighbours": {"Ba1": "12 O at 2.94 Å", "Ba2": "6 O at 2.82 Å and 6 F at 2.98 Å [BaO₆F₆ icosahedron]", "Cm": "1 F at 2.30 Å and 9 O (3 at 2.46 and 6 at 2.61 Å)", "C1 and C2": "3 O at 1.28 Å", "O1": "1 C at 1.28 Å, 2 Cm at 2.61 Å and 1 Ba at 2.82 Å", "O2": "1 C at 1.28 Å, 1 Cm at 2.46 Å and 2 Ba at 2.94 Å", "F": "1 Cm at 2.30 Å and 3 Ba at 2.98 Å"}, "shortest_distances_of_other_pairs_Å": {"Ba–C": 3.29}, "lowest_mixture_of_other_formulas": [{"formula": "Cm(CO3)F", "space_group": "P-62m", "share_of_atoms": 0.545, "formation_energy_eV_per_atom": -2.773, "structure_is_by_analogy": true}, {"formula": "BaCO3", "space_group": "Pnma", "share_of_atoms": 0.455, "formation_energy_eV_per_atom": -2.45, "structure_is_from": "the Materials Project"}], "energy_above_that_mixture_meV_per_atom": -21}, "structure": {"cell": {"a": 5.036, "c": 37.96}, "sites": [["Ba", "3a", 0, 0, 0], ["Ba", "3b", 0, 0, 0.5], ["Cm", "6c", 0, 0, 0.245], ["C", "6c", 0, 0, 0.1069], ["C", "6c", 0, 0, 0.374], ["O", "18h", 0.1469, 0.8531, 0.106], ["O", "18h", 0.1472, 0.8528, 0.3731], ["F", "6c", 0, 0, 0.1843]], "relaxed_in": "r²SCAN", "before_relaxation": {"source": "a guess, made by putting other elements into another crystal's structure, with its cell estimated from like compounds, by learned potentials and a fit to DFT's volumes", "space_group": "R-3m", "cell": {"a": 4.996, "c": 38.059}, "sites": [["Ba", "3a", 0, 0, 0], ["Ba", "3b", 0, 0, 0.5], ["Cm", "6c", 0, 0, 0.2451], ["C", "6c", 0, 0, 0.1065], ["C", "6c", 0, 0, 0.3747], ["O", "18h", 0.1473, 0.8527, 0.1057], ["O", "18h", 0.1477, 0.8523, 0.3738], ["F", "6c", 0, 0, 0.1859]]}}, "notes_on_the_results": {"notes": ["Through its 12 O, Ba1 shares edges with 6 Ba, 6 Cm and 6 C. Through its 6 O and 6 F, Ba2 shares faces with 6 Cm, edges with 6 Ba, and corners with 6 C. Through its 9 O and 1 F, Cm shares faces with 3 Ba, edges with 3 Ba and 3 C, and corners with 6 Cm and 3 C. Through its 3 O, C1 shares edges with 3 Cm, and corners with 3 Ba. Through its 3 O, C2 shares edges with 3 Ba, and corners with 3 Cm.", "The formation energy is relative to bcc Ba, antiferromagnetic distorted double hcp Cm, graphite, O₂ molecules and F₂ molecules.", "The relaxed crystal is itself among the listed phases, one built by analogy with a form of BaSmC₂O₆F.", "Its band edges weren't searched for again with spin–orbit coupling, so its gap with that may be too wide."]}, "run_times": {"relaxation_and_ground_state": ["r²SCAN single point, 5 runs (22 atoms, spin-polarised): from 29 s (49 k-points, light settings) to 57 s (64 k-points, light settings) on 4 vCPUs (Intel Xeon), summing to 3.5 min.", "r²SCAN single point, 10 runs (spin-polarised): from 13 s (44 atoms, 25 k-points, light settings) to 2.3 min (44 atoms, 98 k-points) on 16 vCPUs, summing to 6.2 min.", "r²SCAN relaxation (22 atoms, 49 k-points, spin-polarised, 8 steps): 69 s on 16 vCPUs (Intel Xeon).", "r²SCAN single point with band energies, 3 runs (44 atoms, spin-polarised): from 41 s (12 k-points, bands at 12 k-points) to 2.8 min (98 k-points, bands at 55 k-points) on 16 vCPUs (Intel Xeon), summing to 5.2 min.", "r²SCAN+SOC single point with band energies (44 atoms, 12 k-points, bands at 12 k-points): 11 min on 16 vCPUs (Intel Xeon).", "Together these used 6.5 vCPU-hours."]}}